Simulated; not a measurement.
{"formula": "CsRbAg2Br4", "space_group": "P4/mmm", "property": "spin–orbit splittings at the band edges", "method": {"name": "r²SCAN with spin–orbit coupling", "program": "dft", "known_error": "In our tests on 11 semiconductors with no atom heavier than tellurium, r²SCAN's split-off energies were typically 5% under the measured ones (in Carrier and Wei, arXiv:cond-mat/0403409), while its gaps are usually too narrow, and its spin splittings have had only one test against measurement (Sakano et al., arXiv:1205.3005)."}, "notes": ["The bands, and so the gap, were made self-consistent with spin–orbit coupling, with no atom moved.", "The crystal has an inversion, which with time reversal keeps every level twofold, so no band's spins are split.", "The remaining notes are on the crystal's structure and ground state.", "r²SCAN+rVV10 puts Cu's and Ag's filled d levels too high, so such a compound's gap is typically 1 to 2 eV too narrow, and can close."], "caution": "The crystal's structure or ground state is in some doubt; see the notes after the results.", "structure": {"cell": {"a": 5.493, "c": 8.824}, "sites": [["Cs", "1a", 0, 0, 0], ["Rb", "1b", 0, 0, 0.5], ["Ag", "2h", 0.5, 0.5, 0.3229], ["Br", "4i", 0, 0.5, 0.2718]], "relaxed_in": "r²SCAN+rVV10", "starting_structure": "a calculated one from the Alexandria database"}, "values": {"r²SCAN_gap_without_the_coupling_eV": 0.6, "r²SCAN_gap_with_the_coupling_eV": 0.6, "valence_top_at": "M", "conduction_bottom_at": "Γ", "valence_spin_splitting_meV": 0, "valence_spin_splitting_coefficient_α_eV_Å": 0, "conduction_spin_splitting_meV": 0, "conduction_spin_splitting_coefficient_α_eV_Å": 0}, "ground_state": {"method": "r²SCAN+rVV10", "program": "dft", "energy_above_hull_meV_per_atom": 70, "magnetic_order": "none"}, "notes_on_the_results": {"notes": ["Without the coupling, neither edge is a threefold level that lies clear of the other bands, so no split-off energy is given.", "The remaining notes are on the crystal's structure and ground state.", "The crystal's relaxation moved far from the starting structure."]}, "run_times": {"this_property": ["r²SCAN single point, 2 runs (8 atoms): 10 s (150 k-points) and 13 s (36 k-points) on 4 vCPUs (Intel Xeon).", "r²SCAN single point with band energies, 2 runs (8 atoms, 96 k-points): 11 s (bands at 13 k-points) and 17 s (bands at 67 k-points) on 4 vCPUs (Intel Xeon).", "r²SCAN+SOC single point with band energies (8 atoms, 75 k-points, with a search for the band edges over many further k-points): 16 s on 16 vCPUs (Intel Xeon).", "Together these used 7.7 vCPU-minutes."]}}